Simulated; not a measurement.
{"formula": "MoNiIr", "space_group": "Imm2", "property": "orbital make-up of the electronic states", "method": {"name": "r²SCAN, with Löwdin's projections of the states", "program": "our DFT code", "known_error": "In our tests on 61 crystals, our DFT code and VASP agreed within 0.05 eV on a centre and 1 point on a share nine times in ten, but another choice of orbitals often changes a share by 10 to 60% of itself, and typically moves a centre by 0.1 eV, or by 0.3 for an early metal's d and 0.7 for a metal's p."}, "notes": ["Our DFT code projects the states on free atoms' orbitals, made orthogonal by Löwdin's method, and our own script averages over energy, so counts and shares are approximate.", "A shell's centre is the mean energy of the middle 80% of its filled states, over all its element's atoms, and its marks are the means around their 10% and 90% points. Its count includes its share of the bonds, so a formally empty shell has one too.", "Energies are from the Fermi level, and states are counted down to −12 eV, or −17 for Mo 4d. A shell may have gaps between its marks, so its centre is a mean and needn't be a level. Weight in a distant band can pull a mark far out, and the centre too.", "Densities of states are of both spins, and are converged to about 5%, except beside narrow peaks and in dips. Those at the Fermi level are averaged over about 0.1 eV, so beside a steep edge they take in its tail.", "The rest of the states lies in shells that aren't named, such as most elements' outer s, or in no orbital, as between the atoms. Most metals' empty p shells aren't projected on, so their neighbours' counts and shares take in part of that weight.", "These states are calculated without spin–orbit coupling, which would split Ir 5d."], "values": {"filled_shells": {"Mo 4d": {"electrons_per_atom": 5.2, "centre_eV": -3.11, "lower_mark_eV": -5.7, "upper_mark_eV": -0.7}, "Ni 3d": {"electrons_per_atom": 8.8, "centre_eV": -1.85, "lower_mark_eV": -4.0, "upper_mark_eV": -0.6}, "Ir 5d": {"electrons_per_atom": 7.9, "centre_eV": -3.54, "lower_mark_eV": -5.7, "upper_mark_eV": -0.9}}, "states_at_the_fermi_level_per_eV_per_atom": 0.7, "mean_states_per_eV_per_atom_in_ranges_from_the_fermi_level": {"−1.5 to 0 eV": 1.42, "−0.3 to 0 eV": 0.98, "0 to 0.3 eV": 0.59, "0 to 1.5 eV": 0.63}, "shares_at_the_fermi_level_percent": {"Ni 3d": 35, "Mo 4d": 33, "Ir 5d": 21, "the rest": 11}, "states_at_the_fermi_level_per_eV_per_atom_of_its_element": {"Mo 4d": 0.7, "Ni 3d": 0.73, "Ir 5d": 0.45}}, "structure": {"cell": {"a": 2.708, "b": 3.738, "c": 7.957}, "sites": [["Mo", "2a", 0, 0, 0], ["Ni", "2a", 0, 0, 0.3339], ["Ir", "2a", 0, 0, 0.6701]], "relaxed_in": "r²SCAN", "starting_structure": "a calculated one from the Alexandria database"}, "ground_state": {"method": "r²SCAN", "program": "our DFT code", "energy_above_hull_meV_per_atom": 37, "magnetic_order": "none"}, "notes_on_the_results": {"notes": ["Within 1.5 eV of the Fermi level the density of states, per eV and atom and averaged over about 0.1 eV, is highest (1.82) at −0.85 eV. Within 1.5 eV of the Fermi level it is lowest (0.55) at +0.30 eV."]}, "run_times": {"this_property": ["Our DFT code, r²SCAN single point with density of states (3 atoms, 14×14×14 k-mesh, 25×25×25 k-mesh for the density of states): 14 s on 16 vCPUs (AMD EPYC)."]}}